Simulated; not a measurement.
{"formula": "KNaEuTaO5", "space_group": "P4/nmm", "property": "electronic permittivity and Born charges", "method": {"name": "HSE06 perturbation theory, with the ions held, on the structure from r²SCAN, in its magnetic order", "program": "dft", "known_error": "In our tests of HSE06 on 15 magnetic insulators, beside four in which it gave no value or didn't finish, the electronic permittivity was typically 6% from the measured one, and no crystal's mean error was much over 10%, except in two compounds of Eu, whose values were 20 and 51% too high."}, "notes": ["The indices and the reflectance, at normal incidence, hold well below the gap and above the vibrations, and the polarisability is by Clausius and Mossotti's relation. A single permittivity is a mean over directions, and the single index and the reflectance follow from the mean electronic permittivity. The principal indices are listed lowest first, and the birefringence is their spread.", "Tensors have x along a and y in the plane of a and b, and a Born tensor is that of the atom at its site's listed position, with a row for each direction of the field. An element's sites are numbered in the structure's order.", "The structure's stability wasn't tested in HSE06.", "The values leave out spin–orbit coupling.", "The remaining notes are on the crystal's structure and ground state.", "r²SCAN puts Eu's filled 4f levels too high, which narrows the gap of a compound of divalent Eu or closes it, and its volume can be 5% too small. It also binds trivalent Eu too weakly, by about 0.6 eV for each Eu atom beyond its usual error, in our test against measurement.", "Beside the open 4f shell of trivalent Ce, Eu or Yb, the gap in r²SCAN usually opens at the 4f levels, and was 4 to 8 times too narrow in our tests on five oxides.", "r²SCAN can choose the wrong magnetic order, or give one to a crystal that really has none."], "caution": "Some of these results are doubtful; see the notes after them.", "values": {"electronic_permittivity": 3.22, "refractive_index": 1.79, "principal_refractive_indices": [1.754, 1.813, 1.813], "birefringence": 0.059, "reflectance_below_the_gap": 0.081, "electronic_polarisability_Å3_per_formula_unit": 13.5, "electronic_permittivity_tensor": [[3.29, 0, 0], [0, 3.29, 0], [0, 0, 3.08]], "born_charges_e": [{"site": "K", "mean": 1.23, "tensor": [[1.18, 0, 0], [0, 1.18, 0], [0, 0, 1.33]]}, {"site": "Na", "mean": 1.18}, {"site": "Eu", "mean": 3.63, "tensor": [[3.88, 0, 0], [0, 3.88, 0], [0, 0, 3.12]]}, {"site": "Ta", "mean": 4.36, "tensor": [[4.81, 0, 0], [0, 4.81, 0], [0, 0, 3.47]]}, {"site": "O1", "mean": -1.82, "tensor": [[-1.15, 0, 0], [0, -1.15, 0], [0, 0, -3.18]]}, {"site": "O2", "mean": -2.15, "tensor": [[-2.48, -0.25, -0.62], [-0.25, -2.48, -0.62], [-0.32, -0.32, -1.48]]}]}, "structure": {"origin_choice": 2, "cell": {"a": 5.683, "c": 8.214}, "sites": [["K", "2a", 0.75, 0.25, 0], ["Na", "2c", 0.25, 0.25, 0.242], ["Eu", "2b", 0.75, 0.25, 0.5], ["Ta", "2c", 0.25, 0.25, 0.7404], ["O", "2c", 0.25, 0.25, 0.9649], ["O", "8j", 0.0185, 0.0185, 0.6693]], "relaxed_in": "r²SCAN", "starting_structure": "a measured one from the Crystallography Open Database"}, "ground_state": {"method": "r²SCAN", "program": "dft", "energy_above_hull_meV_per_atom": 0, "magnetic_order": "antiferromagnetic"}, "notes_on_the_results": {"notes": ["Where the gap without exact exchange is narrow or closed, as it is here, HSE06's electronic permittivity can be far off.", "The remaining notes are on the crystal's structure and ground state.", "Its Eu has a moment of about 6 μB, which marks it as trivalent, or nearly so. The real trivalent ion has no moment in its ground state, since its orbital moment, which is left out here, cancels its spin. r²SCAN also puts its one empty majority-spin 4f level at or just above the Fermi level, which closes any real gap or makes it far too narrow."]}, "run_times": {"this_property": ["HSE06 single point (18 atoms, 36 k-points, spin-polarised): 49 s on 16 vCPUs (AMD EPYC).", "HSE06 DFPT permittivity and Born charges with their ground state (18 atoms, 36 k-points, further k-points of its own for the field's response, spin-polarised): 4.1 min on 32 vCPUs (AMD EPYC).", "Together these used 2.4 vCPU-hours."]}}